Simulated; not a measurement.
{"series": "Ions by the loss of NH2 from Ti(NH2)2X, in the gas", "what_changes": "the ligand X", "about": "These values are gathered from the members' own records, and the series may have further members that aren't given here. A pair of members is compared in the methods that have both. The methods disagree on it if two put it in opposite orders, each by more than any stated margin, and it's otherwise too close to tell if one is within that margin. Signs are counted likewise. A percentage is null where the mean size is within the margin. Agreement between methods doesn't show that they're right.", "quantities": [{"quantity": "the threshold at 0 K of dissociative attachment, with the electron on what is lost, in eV", "methods_and_checks": ["A threshold is the least energy that an electron has to bring for the parts at rest, with no barrier or resonance calculated, and a negative one means that the step gives out energy. Single points in PySCF, in a triple-zeta basis with diffuse functions (quadruple zeta for CCSD(T)), on ωB97X-D3(BJ) structures, with a shared spin–orbit shift and, unless the value is vertical, zero-point energy. A member may never have been made. Each ion has the lowest form that any start reached. Other isomers weren't searched for, and may lie lower. Thresholds of attachment aren't checked against measurements."], "members": [{"member": "e⁻ + TiCp(NH2)2 → TiCp(NH2) + NH2⁻ (X = Cp)", "ωB97M-V": 3.19, "PBE0-D3(BJ)": 3.23, "r²SCAN-D4": 3.29, "B2GP-PLYP-D3(BJ)": 3.25, "CCSD(T)": 3.3}, {"member": "e⁻ + TiCl(NH2)2 → TiCl(NH2) + NH2⁻ (X = Cl)", "ωB97M-V": 3.3, "PBE0-D3(BJ)": 3.4, "r²SCAN-D4": 3.47, "B2GP-PLYP-D3(BJ)": 3.38, "CCSD(T)": 3.46}, {"member": "e⁻ + Ti(NH2)3 → Ti(NH2)2 + NH2⁻ (X = NH2, amido)", "ωB97M-V": 3.4, "PBE0-D3(BJ)": 3.45, "r²SCAN-D4": 3.48, "B2GP-PLYP-D3(BJ)": 3.44, "CCSD(T)": 3.53}, {"member": "e⁻ + Ti(NH2)2(NMe2) → Ti(NH2)(NMe2) + NH2⁻ (X = NMe2, dimethylamido)", "note": "Ti(NH2)(NMe2) keeps 1 imaginary mode, of up to 124i cm⁻¹, which pushing the atoms that way didn't remove.", "ωB97M-V": 3.43, "PBE0-D3(BJ)": 3.44, "r²SCAN-D4": 3.45, "B2GP-PLYP-D3(BJ)": 3.47, "CCSD(T)": 3.54}], "agreement": {"margin": 0.05, "all methods": {"on_each_member's_sign": {"agree": 4, "disagree": 0}, "on_each_pair's_order": {"agree": 3, "disagree": 0, "too_close_to_tell": 3}}, "PBE0-D3(BJ) against ωB97M-V": {"on_each_member's_sign": {"agree": 4, "disagree": 0}, "on_each_pair's_order": {"agree": 3, "disagree": 0, "too_close_to_tell": 3}, "mean_difference": 0.05, "mean_absolute_difference_as_percent_of_the_mean_size": 1.5, "mean_absolute_difference_in_changes_between_members_as_percent_of_their_mean_size": 34.1}, "r²SCAN-D4 against ωB97M-V": {"on_each_member's_sign": {"agree": 4, "disagree": 0}, "on_each_pair's_order": {"agree": 3, "disagree": 0, "too_close_to_tell": 3}, "mean_difference": 0.0925, "mean_absolute_difference_as_percent_of_the_mean_size": 2.8, "mean_absolute_difference_in_changes_between_members_as_percent_of_their_mean_size": 57.3}, "B2GP-PLYP-D3(BJ) against ωB97M-V": {"on_each_member's_sign": {"agree": 4, "disagree": 0}, "on_each_pair's_order": {"agree": 5, "disagree": 0, "too_close_to_tell": 1}, "mean_difference": 0.055, "mean_absolute_difference_as_percent_of_the_mean_size": 1.7, "mean_absolute_difference_in_changes_between_members_as_percent_of_their_mean_size": 17.1}, "CCSD(T) against ωB97M-V": {"on_each_member's_sign": {"agree": 4, "disagree": 0}, "on_each_pair's_order": {"agree": 5, "disagree": 0, "too_close_to_tell": 1}, "mean_difference": 0.127, "mean_absolute_difference_as_percent_of_the_mean_size": 3.8, "mean_absolute_difference_in_changes_between_members_as_percent_of_their_mean_size": 20.7}}}, {"quantity": "the threshold at 0 K of dissociative ionisation, in eV", "methods_and_checks": ["A threshold is the least energy that an electron has to bring for the parts at rest, with no barrier or resonance calculated, and a negative one means that the step gives out energy. Single points in PySCF, in a triple-zeta basis with diffuse functions (quadruple zeta for CCSD(T)), on ωB97X-D3(BJ) structures, with a shared spin–orbit shift and, unless the value is vertical, zero-point energy. A member may never have been made. Each ion has the lowest form that any start reached. Other isomers weren't searched for, and may lie lower. The check that follows covers only the members that are marked as within it. On 16 measured thresholds of dissociative ionisation (of halomethanes, three hydrides and three carbonyls), ωB97M-V is off by a mean of 0.25 eV (2.1%), which passes the limit of 3% that was set beforehand, as do its trends."], "members": [{"member": "e⁻ + TiCp(NH2)2 → TiCp(NH2)⁺ + NH2 + 2 e⁻ (X = Cp)", "ωB97M-V": 9.86, "PBE0-D3(BJ)": 9.75, "r²SCAN-D4": 9.81, "B2GP-PLYP-D3(BJ)": 9.88, "CCSD(T)": 10.06}, {"member": "e⁻ + TiCl(NH2)2 → TiCl(NH2)⁺ + NH2 + 2 e⁻ (X = Cl)", "ωB97M-V": 11.15, "PBE0-D3(BJ)": 11.09, "r²SCAN-D4": 11.11, "B2GP-PLYP-D3(BJ)": 11.18, "CCSD(T)": 11.36}, {"member": "e⁻ + Ti(NH2)3 → Ti(NH2)2⁺ + NH2 + 2 e⁻ (X = NH2, amido)", "ωB97M-V": 10.39, "PBE0-D3(BJ)": 10.33, "r²SCAN-D4": 10.37, "B2GP-PLYP-D3(BJ)": 10.43, "CCSD(T)": 10.64}, {"member": "e⁻ + Ti(NH2)2(NMe2) → Ti(NH2)(NMe2)⁺ + NH2 + 2 e⁻ (X = NMe2, dimethylamido)", "ωB97M-V": 10.09, "PBE0-D3(BJ)": 9.99, "r²SCAN-D4": 10.03, "B2GP-PLYP-D3(BJ)": 10.08, "CCSD(T)": 10.3}], "agreement": {"margin": 0.05, "all methods": {"on_each_member's_sign": {"agree": 4, "disagree": 0}, "on_each_pair's_order": {"agree": 6, "disagree": 0}}, "PBE0-D3(BJ) against ωB97M-V": {"on_each_member's_sign": {"agree": 4, "disagree": 0}, "on_each_pair's_order": {"agree": 6, "disagree": 0}, "mean_difference": -0.0825, "mean_absolute_difference_as_percent_of_the_mean_size": 0.8, "mean_absolute_difference_in_changes_between_members_as_percent_of_their_mean_size": 4.6}, "r²SCAN-D4 against ωB97M-V": {"on_each_member's_sign": {"agree": 4, "disagree": 0}, "on_each_pair's_order": {"agree": 6, "disagree": 0}, "mean_difference": -0.0425, "mean_absolute_difference_as_percent_of_the_mean_size": 0.4, "mean_absolute_difference_in_changes_between_members_as_percent_of_their_mean_size": 3.1}, "B2GP-PLYP-D3(BJ) against ωB97M-V": {"on_each_member's_sign": {"agree": 4, "disagree": 0}, "on_each_pair's_order": {"agree": 6, "disagree": 0}, "mean_difference": 0.02, "mean_absolute_difference_as_percent_of_the_mean_size": 0.2, "mean_absolute_difference_in_changes_between_members_as_percent_of_their_mean_size": 3.8}, "CCSD(T) against ωB97M-V": {"on_each_member's_sign": {"agree": 4, "disagree": 0}, "on_each_pair's_order": {"agree": 6, "disagree": 0}, "mean_difference": 0.218, "mean_absolute_difference_as_percent_of_the_mean_size": 2.1, "mean_absolute_difference_in_changes_between_members_as_percent_of_their_mean_size": 3.6}}}, {"quantity": "the threshold at 0 K of dissociative attachment, with the electron on what remains, in eV", "methods_and_checks": ["A threshold is the least energy that an electron has to bring for the parts at rest, with no barrier or resonance calculated, and a negative one means that the step gives out energy. Single points in PySCF, in a triple-zeta basis with diffuse functions (quadruple zeta for CCSD(T)), on ωB97X-D3(BJ) structures, with a shared spin–orbit shift and, unless the value is vertical, zero-point energy. A member may never have been made. Each ion has the lowest form that any start reached. Other isomers weren't searched for, and may lie lower. Thresholds of attachment aren't checked against measurements."], "members": [{"member": "e⁻ + TiCp(NH2)2 → TiCp(NH2)⁻ + NH2 (X = Cp)", "note": "The methods disagree on the spin of TiCp(NH2)⁻: the quartet is lower in PBE0-D3(BJ) and r²SCAN-D4, by up to 0.16 eV. The relaxed TiCp(NH2)⁻ is taken as the doublet in every method. In ωB97M-V, TiCp(NH2)⁻ is a mixture of spins (⟨S²⟩ is 1.43, against 0.75 for a pure doublet), and no energy is corrected for that.", "ωB97M-V": 3.86, "PBE0-D3(BJ)": 3.78, "r²SCAN-D4": 3.77, "B2GP-PLYP-D3(BJ)": 4.01, "CCSD(T)": 4.01}, {"member": "e⁻ + TiCl(NH2)2 → TiCl(NH2)⁻ + NH2 (X = Cl)", "note": "In the reference determinant of CCSD(T), TiCl(NH2)⁻ is a mixture of spins (⟨S²⟩ is 1.03, against 0.75 for a pure doublet), which makes CCSD(T) and B2GP-PLYP-D3(BJ) less sure.", "ωB97M-V": 3.09, "PBE0-D3(BJ)": 3.26, "r²SCAN-D4": 3.34, "B2GP-PLYP-D3(BJ)": 3.35, "CCSD(T)": 3.26}, {"member": "e⁻ + Ti(NH2)3 → Ti(NH2)2⁻ + NH2 (X = NH2, amido)", "note": "In the reference determinant of CCSD(T), Ti(NH2)2⁻ is a mixture of spins (⟨S²⟩ is 1.18, against 0.75 for a pure doublet), which makes CCSD(T) and B2GP-PLYP-D3(BJ) less sure.", "ωB97M-V": 3.65, "PBE0-D3(BJ)": 3.66, "r²SCAN-D4": 3.74, "B2GP-PLYP-D3(BJ)": 3.79, "CCSD(T)": 3.72}, {"member": "e⁻ + Ti(NH2)2(NMe2) → Ti(NH2)(NMe2)⁻ + NH2 (X = NMe2, dimethylamido)", "note": "In the reference determinant of CCSD(T), Ti(NH2)(NMe2)⁻ is a mixture of spins (⟨S²⟩ is 1.21, against 0.75 for a pure doublet), which makes CCSD(T) and B2GP-PLYP-D3(BJ) less sure.", "ωB97M-V": 3.71, "PBE0-D3(BJ)": 3.71, "r²SCAN-D4": 3.77, "B2GP-PLYP-D3(BJ)": 3.89, "CCSD(T)": 3.79}], "agreement": {"margin": 0.05, "all methods": {"on_each_member's_sign": {"agree": 4, "disagree": 0}, "on_each_pair's_order": {"agree": 3, "disagree": 0, "too_close_to_tell": 3}}, "PBE0-D3(BJ) against ωB97M-V": {"on_each_member's_sign": {"agree": 4, "disagree": 0}, "on_each_pair's_order": {"agree": 5, "disagree": 0, "too_close_to_tell": 1}, "mean_difference": 0.025, "mean_absolute_difference_as_percent_of_the_mean_size": 1.8, "mean_absolute_difference_in_changes_between_members_as_percent_of_their_mean_size": 32.1}, "r²SCAN-D4 against ωB97M-V": {"on_each_member's_sign": {"agree": 4, "disagree": 0}, "on_each_pair's_order": {"agree": 3, "disagree": 0, "too_close_to_tell": 3}, "mean_difference": 0.0775, "mean_absolute_difference_as_percent_of_the_mean_size": 3.4, "mean_absolute_difference_in_changes_between_members_as_percent_of_their_mean_size": 44.3}, "B2GP-PLYP-D3(BJ) against ωB97M-V": {"on_each_member's_sign": {"agree": 4, "disagree": 0}, "on_each_pair's_order": {"agree": 6, "disagree": 0}, "mean_difference": 0.183, "mean_absolute_difference_as_percent_of_the_mean_size": 5.1, "mean_absolute_difference_in_changes_between_members_as_percent_of_their_mean_size": 16.5}, "CCSD(T) against ωB97M-V": {"on_each_member's_sign": {"agree": 4, "disagree": 0}, "on_each_pair's_order": {"agree": 6, "disagree": 0}, "mean_difference": 0.118, "mean_absolute_difference_as_percent_of_the_mean_size": 3.3, "mean_absolute_difference_in_changes_between_members_as_percent_of_their_mean_size": 15.6}}}]}